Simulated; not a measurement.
{"formula": "Fe10O11", "space_group": "P-1", "property": "phonon spectrum", "method": {"name": "harmonic phonons by finite displacements in r²SCAN+U", "program": "The DFT code for the forces and phonopy 4.13 for the interpolation, with our own scripts for the force constants and sums", "known_error": "In our tests of r²SCAN on magnetic insulators, mostly with a U, the highest optical frequency at Γ, without any longitudinal shift, was typically 1% from the measured one and at worst 35% (17 crystals), and the entropy, which lacks the spins' part, up to 22% too low (4)."}, "notes": ["The force constants are from frozen waves at 8 distinct wavevectors, on a superlattice that is at least 10 Å across.", "The LO–TO splitting is from Born charges and ε∞ found by perturbation theory with PBEsol+U, on the crystal as relaxed in PBEsol+U, with a U of 3.5 eV on Fe, so the longitudinal modes and the highest frequency are less sure than the rest.", "The optical frequencies at Γ are without the shift of the longitudinal modes.", "The sums over the modes are given whether or not the crystal survives to each temperature, and leave out anharmonicity, thermal expansion and the spins' part.", "An instability between the calculated wavevectors could be missed, as could a weak one to a uniform strain.", "The Debye temperature is that of a Debye spectrum with the same mean frequency, and can lie far from the usual one, which rests on the sound waves.", "The dispersion's lines are in the reciprocal axes of the conventional cell, and run from Γ up to the wave that doubles the primitive cell. A point with * is interpolated, which is least sure for the lowest branches, and can make a real mode imaginary. At ζ = 0 the longitudinal modes have their shift for that direction.", "Wavevectors q are in the reciprocal axes of the conventional cell.", "The remaining notes are on the crystal's structure and ground state.", "In our tests on oxides, the gap in r²SCAN with a U missed measured ones by 0.5 eV on average, and was about as often too wide as too narrow.", "r²SCAN+U can choose the wrong magnetic order, or give one to a crystal that really has none."], "caution": "The crystal's structure or ground state is in some doubt; see the notes after the results.", "structure": {"cell": {"a": 5.339, "b": 6.699, "c": 6.773, "alpha": 107.16, "beta": 99.28, "gamma": 104.33}, "sites": [["Fe", "2i", 0.0603, 0.6857, 0.9179], ["Fe", "2i", 0.1551, 0.0552, 0.7387], ["Fe", "2i", 0.2255, 0.402, 0.5641], ["Fe", "2i", 0.324, 0.7678, 0.3607], ["Fe", "2i", 0.4115, 0.1606, 0.1838], ["O", "1a", 0, 0, 0], ["O", "2i", 0.0809, 0.3748, 0.8282], ["O", "2i", 0.1752, 0.7235, 0.6535], ["O", "2i", 0.2567, 0.072, 0.4485], ["O", "2i", 0.3288, 0.447, 0.2904], ["O", "2i", 0.4409, 0.8397, 0.0965]], "relaxed_in": "r²SCAN+U (U = 2.5 eV on Fe)", "starting_structure": "a calculated one from the Materials Project"}, "values": {"has_imaginary_modes": false, "highest_frequency_cm-1": 574, "optical_frequencies_at_gamma_cm-1": [130, 130, 136, 139, 150, 153, 154, 156, 156, 163, 170, 172, 183, 183, 188, 192, 199, 220, 230, 236, 242, 251, 254, 264, 271, 278, 287, 292, 293, 305, 310, 317, 330, 331, 335, 344, 354, 354, 359, 359, 370, 371, 380, 381, 389, 401, 405, 419, 423, 428, 457, 466, 474, 491, 495, 504, 508, 511, 535, 536], "highest_longitudinal_frequency_at_gamma_cm-1": 572, "frequencies_at_zone_boundary_cm-1": {"q = (0, 1/2, 0)": [83, 85, 90, 100, 128, 134, 138, 143, 155, 159, 161, 167, 168, 172, 172, 178, 180, 194, 202, 203, 206, 212, 213, 232, 246, 253, 257, 271, 278, 284, 292, 305, 308, 311, 314, 322, 331, 342, 347, 350, 354, 361, 373, 378, 379, 381, 384, 400, 412, 421, 430, 443, 454, 466, 469, 476, 494, 498, 509, 523, 528, 542, 570], "q = (0, 0, 1/2)": [86, 89, 93, 98, 130, 132, 140, 143, 153, 154, 160, 161, 162, 164, 175, 177, 185, 185, 193, 198, 203, 216, 223, 244, 250, 258, 266, 282, 285, 288, 292, 294, 299, 310, 319, 320, 329, 335, 345, 348, 355, 359, 366, 371, 376, 386, 394, 407, 413, 415, 421, 431, 459, 463, 484, 487, 501, 501, 511, 519, 523, 526, 546], "q = (0, 1/2, 1/2)": [88, 100, 101, 113, 122, 132, 140, 141, 154, 160, 162, 169, 173, 179, 182, 183, 189, 192, 195, 203, 207, 210, 221, 223, 231, 238, 248, 258, 271, 284, 290, 296, 300, 306, 309, 323, 328, 329, 344, 348, 351, 362, 378, 384, 388, 396, 401, 407, 411, 429, 433, 435, 441, 461, 467, 481, 491, 505, 507, 514, 535, 548, 555], "q = (1/2, 0, 0)": [92, 100, 105, 118, 123, 131, 138, 146, 147, 154, 155, 162, 165, 166, 168, 177, 179, 184, 193, 200, 203, 216, 237, 238, 247, 250, 267, 282, 282, 297, 298, 306, 307, 314, 320, 330, 333, 340, 341, 359, 365, 369, 369, 375, 375, 378, 380, 382, 394, 418, 421, 430, 454, 472, 482, 484, 487, 500, 504, 518, 524, 536, 542], "q = (1/2, 1/2, 0)": [99, 107, 114, 128, 129, 138, 140, 143, 146, 151, 152, 156, 164, 164, 166, 172, 179, 189, 194, 204, 218, 219, 225, 243, 248, 256, 260, 267, 267, 279, 290, 301, 305, 318, 320, 328, 332, 333, 346, 349, 352, 358, 361, 371, 380, 381, 390, 401, 403, 415, 421, 433, 443, 467, 478, 482, 487, 503, 509, 519, 522, 553, 567], "q = (1/2, 0, 1/2)": [103, 111, 114, 121, 125, 134, 135, 138, 143, 145, 156, 163, 163, 168, 175, 180, 180, 192, 204, 206, 213, 218, 224, 225, 240, 247, 253, 270, 271, 275, 293, 293, 309, 319, 322, 326, 335, 344, 347, 352, 354, 356, 364, 375, 382, 387, 395, 402, 409, 420, 426, 438, 440, 462, 465, 483, 484, 492, 513, 525, 526, 548, 551], "q = (1/2, 1/2, 1/2)": [115, 120, 123, 124, 126, 132, 137, 142, 148, 153, 153, 157, 159, 164, 169, 173, 178, 185, 201, 207, 222, 229, 232, 238, 241, 251, 256, 256, 268, 271, 293, 293, 296, 302, 308, 311, 333, 337, 340, 354, 359, 362, 367, 368, 384, 392, 401, 405, 413, 415, 418, 422, 457, 465, 466, 481, 486, 505, 522, 524, 536, 546, 553]}, "dispersion_cm-1": {"(ζ, 0, 0)": {"ζ = 0": [0, 0, 0, 130, 130, 136, 140, 150, 153, 155, 155, 157, 163, 171, 172, 183, 183, 189, 192, 199, 220, 230, 238, 245, 254, 263, 264, 271, 279, 287, 293, 301, 306, 317, 324, 330, 331, 335, 353, 354, 356, 359, 364, 370, 371, 381, 387, 401, 405, 419, 423, 428, 457, 466, 474, 485, 495, 502, 504, 509, 524, 536, 545], "ζ = 1/4*": [53, 58, 107, 123, 125, 128, 141, 146, 150, 154, 156, 158, 159, 168, 171, 174, 178, 187, 195, 204, 208, 228, 238, 240, 254, 261, 263, 270, 284, 289, 296, 308, 309, 315, 322, 329, 335, 339, 343, 354, 360, 363, 366, 372, 375, 379, 386, 388, 397, 419, 425, 444, 451, 461, 476, 485, 494, 500, 504, 513, 525, 536, 543], "ζ = 1/2": [92, 100, 105, 118, 123, 131, 138, 146, 147, 154, 155, 162, 165, 166, 168, 177, 179, 184, 193, 200, 203, 216, 237, 238, 247, 250, 267, 282, 282, 297, 298, 306, 307, 314, 320, 330, 333, 340, 341, 359, 365, 369, 369, 375, 375, 378, 380, 382, 394, 418, 421, 430, 454, 472, 482, 484, 487, 500, 504, 518, 524, 536, 542]}, "(0, ζ, 0)": {"ζ = 0": [0, 0, 0, 130, 131, 136, 139, 150, 153, 154, 155, 159, 163, 171, 172, 183, 183, 189, 192, 199, 221, 230, 239, 244, 254, 261, 264, 271, 281, 287, 293, 298, 310, 317, 320, 330, 335, 338, 344, 354, 358, 359, 369, 371, 380, 381, 388, 393, 405, 419, 423, 428, 457, 466, 474, 491, 495, 504, 507, 511, 513, 536, 559], "ζ = 1/4*": [45, 48, 96, 118, 124, 133, 137, 140, 150, 153, 157, 162, 164, 174, 177, 179, 184, 187, 198, 201, 210, 227, 235, 238, 244, 253, 267, 271, 281, 286, 290, 305, 309, 315, 317, 321, 335, 339, 347, 351, 356, 359, 371, 374, 378, 382, 394, 394, 404, 421, 427, 438, 453, 462, 477, 484, 493, 497, 506, 518, 523, 539, 564], "ζ = 1/2": [83, 85, 90, 100, 128, 134, 138, 143, 155, 159, 161, 167, 168, 172, 172, 178, 180, 194, 202, 203, 206, 212, 213, 232, 246, 253, 257, 271, 278, 284, 292, 305, 308, 311, 314, 322, 331, 342, 347, 350, 354, 361, 373, 378, 379, 381, 384, 400, 412, 421, 430, 443, 454, 466, 469, 476, 494, 498, 509, 523, 528, 542, 570]}, "(0, 0, ζ)": {"ζ = 0": [0, 0, 0, 130, 131, 136, 139, 150, 153, 155, 155, 158, 163, 170, 172, 183, 183, 188, 192, 199, 220, 230, 239, 246, 253, 262, 264, 271, 278, 287, 292, 293, 309, 317, 319, 330, 335, 344, 348, 354, 358, 359, 368, 371, 380, 381, 388, 399, 405, 419, 423, 428, 457, 466, 471, 484, 495, 498, 504, 511, 513, 535, 536], "ζ = 1/4*": [46, 51, 87, 120, 123, 132, 136, 143, 151, 156, 157, 160, 164, 168, 173, 177, 182, 191, 195, 199, 218, 228, 231, 240, 252, 259, 262, 276, 285, 287, 292, 293, 306, 313, 320, 324, 334, 336, 347, 352, 356, 359, 368, 371, 376, 389, 391, 397, 409, 415, 427, 433, 457, 460, 481, 488, 492, 501, 506, 515, 520, 528, 543], "ζ = 1/2": [86, 89, 93, 98, 130, 132, 140, 143, 153, 154, 160, 161, 162, 164, 175, 177, 185, 185, 193, 198, 203, 216, 223, 244, 250, 258, 266, 282, 285, 288, 292, 294, 299, 310, 319, 320, 329, 335, 345, 348, 355, 359, 366, 371, 376, 386, 394, 407, 413, 415, 421, 431, 459, 463, 484, 487, 501, 501, 511, 519, 523, 526, 546]}}, "density_of_states": {"bin_width_cm-1": 40, "percent_of_modes": [0, 1, 4, 12, 13, 7, 8, 9, 10, 10, 7, 5, 7, 5, 1]}, "mean_frequency_cm-1": 300, "mean_frequency_by_element_cm-1": {"Fe": 205, "O": 387}, "debye_temperature_of_the_mean_frequency_K": 576, "widest_gap_cm-1": 0, "zero_point_energy_meV_per_atom": 55.8, "vibrational_free_energy_meV_per_atom": {"50 K": 56, "100 K": 54, "200 K": 45, "298 K": 28, "600 K": -64, "1000 K": -243}, "vibrational_entropy_J_per_K_mol_atoms": {"50 K": 0.8, "100 K": 4.4, "200 K": 13.3, "298 K": 20.8, "600 K": 36.5, "1000 K": 48.9}, "isochoric_heat_capacity_J_per_K_mol_atoms": {"50 K": 2.4, "100 K": 8.5, "200 K": 17.0, "298 K": 20.6, "600 K": 23.7, "1000 K": 24.5}, "isochoric_specific_heat_at_298_K_J_per_g_K": 0.59, "mean_on_site_force_constant_N_per_m": {"Fe": 163, "O": 151}, "rms_displacement_along_one_axis_at_298_K_Å": {"Fe": 0.073, "O": 0.077}, "rms_displacement_along_one_axis_at_0_K_Å": {"Fe": 0.042, "O": 0.055}, "rms_displacement_by_axis_at_298_K_Å": {"Fe": {"a": 0.073, "b": 0.072, "c": 0.075}, "O": {"a": 0.077, "b": 0.076, "c": 0.078}}}, "ground_state": {"method": "r²SCAN+U", "program": "dft", "energy_above_hull_meV_per_atom": 51, "magnetic_order": "antiferromagnetic"}, "notes_on_the_results": {"notes": ["The zone's boundary is listed only where a wave doubles the cell. The softest mode there has 83% of its kinetic energy on Fe and 17% on O. Fe moves furthest.", "The spectrum has no gap wider than 6 cm⁻¹.", "The forces are those of its calculated antiferromagnetic order at 0 K.", "The remaining notes are on the crystal's structure and ground state.", "Another structure of this formula, one from the Materials Project in space group P-1 too but with its atoms arranged differently, lies 9 meV per atom below the crystal.", "The lowest calculated mixture of competing phases rests on the fitted energy of Fe, with which that metal's compounds are usually off by 0.1 eV for each of its atoms, and seldom by over 0.3. Alloys and other metal-rich compounds of Fe are left out in r²SCAN+U, and one of them might lower the mixture."]}, "run_times": {"this_property": ["r²SCAN+U single point, 232 runs (spin-polarised): from 77 s (42 atoms, 144 k-points) to 18 min (84 atoms, 72 k-points) on 16 vCPUs, summing to 30 h.", "r²SCAN+U single point, 66 runs (84 atoms, 72 k-points, spin-polarised): 4.7 to 18 min each on 32 vCPUs, summing to 12 h.", "PBEsol+U single point, 3 runs (42 atoms, spin-polarised): from 33 s (24 k-points) to 44 s (96 k-points) on 16 vCPUs (Intel Xeon), summing to 1.9 min.", "PBEsol+U search for the lowest filling of the orbitals (42 atoms, 8 k-points, spin-polarised, light settings): 47 s on 16 vCPUs (AMD EPYC).", "PBEsol+U relaxation (42 atoms, 48 k-points, spin-polarised, 6 steps): 60 s on 16 vCPUs (Intel Xeon).", "PBEsol+U single point with band energies, 2 runs (42 atoms, 96 k-points, spin-polarised): 31 s (bands at 29 k-points) and 2.0 min (bands at 172 k-points) on 16 vCPUs.", "PBEsol+U DFPT permittivity and Born charges with their ground state (42 atoms, 64 k-points, 64-point k-mesh for the field's response in a reduced basis, spin-polarised): 29 min on 32 vCPUs (Intel Xeon).", "phonopy, phonon spectrum and thermal properties from given force constants (21 atoms): 11 s on 4 vCPUs (AMD EPYC).", "phonopy, phonon density of states from given force constants (21 atoms): 5 s on 4 vCPUs (AMD EPYC).", "phonopy, phonon dispersion from given force constants (21 atoms): 2 s on 4 vCPUs (AMD EPYC).", "Together these used 891 vCPU-hours."]}}